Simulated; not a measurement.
{"formula": "W17O47", "space_group": "P2/m", "property": "surface energy and work function", "of": {"face": "(1 0 0)", "termination": "O, with O at 0.79 Å, W at 0.88 Å and O at 1.56 Å beneath it as cut"}, "method": {"name": "r²SCAN on a slab", "program": "dft", "known_error": "In our r²SCAN tests, work functions were 0.2 eV too low on average and up to 0.7 (37 faces of 16 crystals), and five elements' mean surface energies within 21% of measurement; compounds' are untested."}, "notes": ["The surface stress is rough: in our test on one face of a metal, it went from 0.8 to 1.9 N/m with the mesh and the thickness.", "The cut isn't flat, but goes round some atoms.", "The cut breaks 8.4 W–O (1.90 to 2.14 Å) bonds per nm², for the two new faces together.", "The slab's atoms weren't shaken in DFT, so any distortion that orders the orbitals at the face may have been missed. In our tests with a U on six faces whose ions have a choice of orbitals, shaking lowered two surface energies, by 12 and 23%.", "The slab is bare and stoichiometric. A learned potential (PET-OMat) chose its cut and starting positions, from which r²SCAN relaxed it. A reconstruction may have been missed, and no other thickness was tried.", "The values leave out spin–orbit coupling."], "caution": "Some of these results are doubtful; see the notes after them.", "structure": {"cell": {"a": 12.332, "b": 3.787, "c": 18.867, "beta": 102.6}, "sites": [["W", "1a", 0, 0, 0], ["W", "2m", 0.0021, 0, 0.1938], ["W", "2m", 0.0788, 0, 0.6238], ["W", "2m", 0.2171, 0, 0.4663], ["W", "2m", 0.2586, 0, 0.785], ["W", "2m", 0.2816, 0, 0.9601], ["W", "2m", 0.3044, 0, 0.2903], ["W", "2m", 0.3911, 0, 0.6497], ["W", "2m", 0.4688, 0, 0.1448], ["O", "1b", 0, 0.5, 0], ["O", "2m", 0.0321, 0, 0.1028], ["O", "2m", 0.0717, 0, 0.3996], ["O", "2m", 0.0922, 0, 0.7337], ["O", "2m", 0.1212, 0, 0.5386], ["O", "2m", 0.1444, 0, 0.2457], ["O", "2m", 0.1581, 0, 0.9992], ["O", "2m", 0.1706, 0, 0.8612], ["O", "2m", 0.2434, 0, 0.6768], ["O", "2m", 0.2782, 0, 0.3841], ["O", "2m", 0.3384, 0, 0.5501], ["O", "2m", 0.3602, 0, 0.1945], ["O", "2m", 0.3715, 0, 0.8822], ["O", "2m", 0.3934, 0, 0.045], ["O", "2m", 0.4121, 0, 0.7638], ["O", "2m", 0.4583, 0, 0.3355], ["O", "2n", 0.0051, 0.5, 0.8053], ["O", "2n", 0.083, 0.5, 0.6294], ["O", "2n", 0.2176, 0.5, 0.4677], ["O", "2n", 0.2583, 0.5, 0.7843], ["O", "2n", 0.2852, 0.5, 0.9574], ["O", "2n", 0.3032, 0.5, 0.2855], ["O", "2n", 0.3877, 0.5, 0.6523], ["O", "2n", 0.4764, 0.5, 0.1422]], "relaxed_in": "r²SCAN", "starting_structure": "a calculated one from the Materials Project", "slab": {"atoms": 64, "thickness_A": 12.0, "surface_cell": {"a": 3.79, "b": 18.87, "gamma": 90.0}}}, "values": {"surface_energy_J_per_m2": 0.96, "work_function_eV": 6.09, "tensile_surface_stress_averaged_over_directions_N_per_m": 0.8, "outer_atoms_move_out_from_slab_middle_A": {"O": 0.06}}, "ground_state": {"method": "r²SCAN", "program": "dft", "energy_above_hull_meV_per_atom": 0, "magnetic_order": "none", "kind_of_order_is_decided_in_this_method": false}, "notes_on_the_results": {"notes": ["Relaxing moves O atoms by up to 1.0 Å, so the values are of a face that has rearranged, and may no longer end as it was cut.", "In r²SCAN+U (U = 3 eV on W) the crystal is a metal. Here it's relaxed and cut without the U, which our slabs keep only for closed shells, or for magnets with a clear gap. The slab's d or f electrons may still have settled in other orbitals than the crystal's, which isn't checked directly.", "Another cut of this face gives 0.86 J/m².", "The remaining notes are on the crystal's structure and ground state.", "The magnetic order is undecided, since the lowest states are too close to rank with confidence.", "The ground state's Fermi level lies about 1.0 eV above a gap of about 1.5 eV, with 8 electrons between them for every 64 atoms."]}, "run_times": {"this_property": ["The learned potential PET-OMat, first guess at the structure, which DFT may not use (64 atoms): 26 s on 4 vCPUs (AMD EPYC).", "The learned potential PET-OMat, screening and relaxations of candidate slabs, 4 runs: from 3.5 min (at most 112 atoms, 1 face) to 31 min (at most 200 atoms, 10 faces) on 16 vCPUs (AMD EPYC), summing to 42 min.", "r²SCAN relaxation in a fixed cell, 4 runs (cell with vacuum): from 89 s (64 atoms, 20 k-points, 9 steps) to 7.9 min (128 atoms, 20 k-points, 17 steps) on 16 vCPUs (AMD EPYC), summing to 13 min.", "r²SCAN single point, 7 runs: from 51 s (64 atoms, 45 k-points, cell with vacuum) to 2.2 min (64 atoms, 270 k-points) on 16 vCPUs (AMD EPYC), summing to 11 min.", "Together these used 18 vCPU-hours.", "These runs were for 4 cuts of its faces together."]}}